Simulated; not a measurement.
{"formula": "Cs2PdSe8", "space_group": "I4_1/acd", "property": "relaxed structure and ground state", "method": {"name": "LAK", "program": "VASP 6.6.1", "in_general": "The crystal is relaxed with density functional theory in VASP, a plane-wave PAW code, using LAK, a meta-GGA functional, with spin. DFT starts from a learned potential's guess (PET-MAD or PET-OMat) where that lies near the starting structure, and from the starting structure too where the guess goes far. A few collinear magnetic orders are tried wherever a moment survives, and the relaxation keeps the starting symmetry unless such an order lowers it. All this is at 0 K, for perfectly ordered crystals, without zero-point energy, spin–orbit coupling, a Hubbard U or long-range dispersion forces. VASP gives the energies, forces and stresses, and our own optimiser moves the atoms and the cell, with the stress corrected for the finite cutoff."}, "structure": {"origin_choice": 2, "cell": {"a": 15.405, "c": 13.231}, "sites": [["Cs", "16f", 0.1183, 0.3683, 0.125], ["Pd", "8a", 0, 0.25, 0.375], ["Se", "32g", 0.0278, 0.0901, 0.8838], ["Se", "32g", 0.0926, 0.0037, 0.3403]], "relaxed_in": "LAK", "starting_structure": "a calculated one from the Materials Project", "before_relaxation": {"space_group": "I4_1/acd", "origin_choice": 2, "cell": {"a": 15.221, "c": 13.165}, "sites": [["Cs", "16f", 0.1156, 0.3656, 0.125], ["Pd", "8a", 0, 0.25, 0.375], ["Se", "32g", 0.0289, 0.0917, 0.8841], ["Se", "32g", 0.0928, 0.0047, 0.3404]]}}, "values": {"volume_Å3_per_atom": 35.68, "density_g_per_cm3": 4.25, "formation_energy_eV_per_atom": -0.586, "band_gap_eV": 1.52, "least_direct_gap_eV": 1.52, "magnetic_order": "none"}, "notes_on_the_results": {"notes": ["Relaxed Cs₂PdSe₈: space group I4_1/acd, 44 atoms in the primitive cell, 35.68 Å³ per atom, 4.25 g/cm³", "Neighbours: Cs has 10 Se at 3.69 to 4.27 Å and 2 Pd at 4.19 Å [2 more Se at 4.75 Å]. Pd has 4 Se at 2.50 Å [PdSe₄ square]. Se1 has 1 Se at 2.35 Å, 1 Pd at 2.50 Å (Se–Se–Pd 114°) and 3 Cs (1 at 3.69, 1 at 3.75 and 1 at 3.96 Å). Se2 has 2 Se at 2.35 and 2.39 Å (106° apart) and 2 Cs at 3.89 and 4.27 Å.", "Formation energy: −0.586 eV per atom, from bcc Cs (space group Im-3m), fcc Pd (space group Fm-3m, ferromagnetic in LAK, unlike the real metal) and trigonal Se (space group P3_121).", "Magnetism: no moments survive from a start with parallel spins.", "Band gap (LAK): 1.52 eV, direct, at the zone-boundary point k = (1, 0, 0). Here k is in the reciprocal axes of the conventional cell."]}, "run_times": {"this_calculation": ["The learned potential PET-MAD, first guess at the structure, which DFT may not use (44 atoms): 11 s on 4 vCPUs (Intel Xeon).", "VASP, LAK single point (44 atoms, 4 k-points, spin-polarised, light settings): 34 min on 4 vCPUs (AMD EPYC).", "The learned potential PET-OMat, finite-difference Hessian to precondition DFT's relaxation, 3 runs (44 atoms): 9 to 11 s each on 4 vCPUs (AMD EPYC), summing to 31 s.", "VASP, LAK relaxation, 3 runs (44 atoms): from 26 min (4 k-points, 3 steps) to 36 min (4 k-points, 4 steps) on 16 vCPUs (AMD EPYC), summing to 96 min.", "VASP, LAK single point with band energies (44 atoms, 2×2×2 k-mesh, bands at 13 k-points): 32 min on 16 vCPUs (AMD EPYC).", "Together these used 36 vCPU-hours."]}}